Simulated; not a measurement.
{"fragment": "Al(C2H5)2I", "formula": "AlC4H10I", "face": "Al₃Sc(111)", "about": "Part of a network of reactions for the thermal atomic layer deposition of Al3Sc on itself. The slab was cut from the crystal at rev-vdW-DF2's lattice (a = 4.094 Å), and is 7.3 Å thick, with its lowest 50% of atoms held and Al and Sc outermost. In rev-vdW-DF2 it had the lowest surface energy of 9 endings of 5 low-index faces that aren't polar, each in its smallest cell, at chemical potentials midway between those of the film's equilibria with its two neighbouring solids. In rev-vdW-DF2's tests of this slab with Cl, CO and an adatom, a finer k-mesh than the energies' moved an energy of adsorption by up to 0.03 eV (2.3%), a wider cell (where the site was the same) by 0.04 eV (2.8%), and more held layers by 0.11 eV (7.6%), where the percentages are of those energies' mean size.", "method": "Plane-wave PAW DFT. rev-vdW-DF2 made the structures and vibrations, from starts that learned potentials proposed, and r²SCAN+rVV10, optB88-vdW and RPBE are single points on those structures. optB88-vdW is close kin to rev-vdW-DF2, so their agreement shows little, and RPBE has no dispersion, so it binds large fragments too weakly. A star marks what is adsorbed. Each fragment is alone in its cell on a clean face, where a film that grows is crowded and rough. Energies are electronic, with no zero-point energy unless they say so. The slab is Al48Sc16, with its lowest 32 atoms held, in a cell of 1.16 nm² by 25 Å, with a dipole correction. Its k-mesh is 2×2 shifted for structures and 3×3 shifted for energies, which are extrapolated from a Gaussian smearing of 0.2 eV. Each energy had a search for lower electronic states. rev-vdW-DF2's also tested for a magnet, and the other methods have spin only where it found one. Free molecules and solids were relaxed in rev-vdW-DF2 too, in cells and meshes of their own, and each method has one cutoff for them and the slab. Atoms count as bonded within 1.22 times the sum of their covalent radii plus 0.1 Å, and hollows of different stacking aren't told apart. Wavenumbers are with the slab held still, so by the reduced mass the stretch of a bond to one of its atoms is too low, by up to about half where that atom is much the lighter.", "search": "The learned potential PET-MAD relaxed 112 starts, which were made by docking it at random sites. It then tried 96 changes to the lowest. Another learned potential relaxed 144 more starts. DFT relaxed 5 of the proposed structures.", "known_errors": ["Against 9 binding energies of H, O and small molecules on Ru, Rh and Ir, derived from measurements, the mean absolute error was 0.33 eV (29% of the mean size) in rev-vdW-DF2, 0.49 (43%) in r²SCAN+rVV10, 0.33 (29%) in optB88-vdW and 0.29 (25%) in RPBE. In rev-vdW-DF2, all of them were too strong. RPBE's error is mostly that of NH₃ and two alkanes, which it binds too weakly or not at all. In rev-vdW-DF2, 7 differences between them of over 0.2 eV (0.61 on average) were 25% off, and 100% had the right sign. So rev-vdW-DF2 missed our pass mark (0.2 eV and 25%, with differences under 50% off and 85% right in sign). Trends between faces are barely tested. No measured case had a halogen, a precursor or a large ligand, or was on Mo or a compound.", "In all 26 whole reactions that were checked against tabulated enthalpies (of metal halides, carbonyls and RuO₄), all four methods put the way from the gaseous precursor to the film too far uphill, by a mean 1.6 to 1.9 eV a molecule (47% to 57% of the mean size). Their spread doesn't show this error, and how it's shared among the steps is unknown.", "A random 75 early fragments were searched again, about three times as hard and from another seed. In rev-vdW-DF2 that found a state over 0.1 eV lower (3% of a mean formation energy) in 6 of them, by at most 0.8 eV. The larger ones among them had had about 50 to 65 starts on PET-MAD, where later ones have 112."], "first_starts_that_became_something_else_on_PET-MAD": {"Al(C2H5)2* + I*": 1}, "adsorption_energy_eV": {"reaction": "Al(C2H5)2I(g) → Al(C2H5)2I*", "rev-vdW-DF2": -2.0, "r²SCAN+rVV10": -2.07, "optB88-vdW": -2.03, "RPBE": -0.68, "range": "1.39 eV, 82% of their mean size (0.07 eV without RPBE)", "signs": "agree"}, "desorption": {"about": "Whole, by detailed balance with an ideal gas, assuming that every collision sticks with no barrier, on 15 sites a nm². It may react sooner. The adsorbate's atoms vibrate harmonically on a rigid slab, with imaginary modes and those under 50 cm⁻¹ raised to that, which understates the entropy of what is loosely bound.", "°C": [200, 300, 400], "rev-vdW-DF2_zero_point_change_on_adsorbing_eV": -0.01, "free_energy_of_adsorption_at_10_Pa_eV": {"rev-vdW-DF2": [-0.64, -0.36, -0.09], "r²SCAN+rVV10": [-0.7, -0.43, -0.15], "optB88-vdW": [-0.67, -0.39, -0.12], "RPBE": [0.68, 0.96, 1.23]}, "log10_rate_constant_per_s": {"rev-vdW-DF2": [-3.1, 0.5, 3.0], "r²SCAN+rVV10": [-3.8, -0.1, 2.5], "optB88-vdW": [-3.4, 0.3, 2.8], "RPBE": [11.0, 12.1, 12.9], "range": [14.8, 12.2, 10.4], "range_without_RPBE": [0.7, 0.6, 0.5]}}, "in_rev-vdW-DF2": {"bonded": "Al to 2 Al and 1 Sc; C to 1 Sc; H to 1 Sc; I to 1 Al and 1 Sc", "bonds_to_the_slab_Å": {"Al1–Al(s)": [2.62, 3.14], "Al1–Sc(s)": [2.95], "C9–Sc(s)": [2.82], "H10–Sc(s)": [2.26], "I16–Sc(s)": [3.01], "I16–Al(s)": [3.04]}, "own_bonds_Å": {"Al1–C2": 1.99, "C2–C5": 1.53, "Al1–C9": 2.01, "C9–C12": 1.54, "Al1–I16": 3.08}, "bader_charge_e": "not given, as its basins were doubtful", "work_function_eV": {"clean": 4.43, "with_it": 4.23}, "d_band_centre_of_the_bonded_atoms_when_clean_eV": 1.95, "largest_move_of_a_slab_atom_Å": 0.16, "wavenumbers_cm-1": "26 44 51 57 73 83 99 101 116 118 160 165 221 236 252 302 510 540 577 609 888 900 927 954 971 996 1151 1179 1200 1214 1337 1358 1371 1385 1425 1438 1440 1446 2724 2831 2898 2907 2916 2936 2947 2973 2979 2994", "poses_and_their_eV_above_it_on_the_structures_mesh": [["Al to 2 Al and 1 Sc; C to 1 Sc; H to 1 Sc; I to 1 Al and 1 Sc", 0.0], ["Al to 2 Al and 1 Sc; I to 1 Sc", 0.17], ["Al to 2 Al and 1 Sc; I to 1 Sc", 0.22]], "structure_Å": "Al1 0.00 0.00 2.19; C2 -1.15 -0.88 3.56; H3 -0.56 -0.91 4.50; H4 -1.97 -0.17 3.74; C5 -1.71 -2.27 3.27; H6 -2.39 -2.24 2.38; H7 -0.92 -3.01 3.06; H8 -2.32 -2.66 4.10; C9 0.75 1.78 2.74; H10 1.18 2.50 1.99; H11 1.66 1.50 3.31; C12 -0.22 2.57 3.64; H13 -0.53 1.98 4.51; H14 -1.13 2.86 3.09; H15 0.24 3.50 4.02; I16 2.18 -2.17 2.47; Sc(s) 0.56 1.81 -0.07; Al(s) -0.92 -0.71 -0.16; Al(s) 2.04 -0.59 -0.13; Sc(s) 3.42 -3.17 -0.08"}, "doubts": ["Some of these results are doubtful; see the notes after them."], "notes_on_the_results": {"doubts": ["In DFT 1 of its 5 starts didn't stay whole, and the lowest of those became Al(C2H5)2* + I*, so this minimum may be a high and short-lived one, whose energy is no guide to how strongly the face binds it."]}, "run_times": ["a search for a fragment's poses with the learned potential PET-MAD (80 atoms): 629 s on 16 vCPUs (AMD EPYC).", "relaxations with a learned potential, and not DFT (80 atoms): 52 s on one shared H100.", "rev-vdW-DF2 relaxation of a slab, 6 runs (64 to 80 atoms): 17 to 194 s each on 16 vCPUs (AMD EPYC, Intel Xeon).", "rev-vdW-DF2 single point on a slab, with a search for lower electronic states, 3 runs (64 to 80 atoms): 14 to 476 s each on 16 vCPUs (AMD EPYC, Intel Xeon).", "r²SCAN+rVV10 single point on a slab, with a search for lower electronic states, 2 runs (64 to 80 atoms): 59 to 71 s each on 16 vCPUs (AMD EPYC).", "optB88-vdW single point on a slab, with a search for lower electronic states, 2 runs (64 to 80 atoms): 23 to 36 s each on 16 vCPUs (AMD EPYC, Intel Xeon).", "RPBE single point on a slab, with a search for lower electronic states, 2 runs (64 to 80 atoms): 12 to 33 s each on 16 vCPUs (AMD EPYC, Intel Xeon).", "rev-vdW-DF2 force constants of an adsorbate by finite differences in the DFT code, 3 runs (80 atoms): 390 to 705 s each on 16 vCPUs (Intel Xeon)."]}